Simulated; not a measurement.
{"capacitor": "A film of wurtzite ZnO (0001), 8 cation planes thick, at the polar bulk's lattice, between Rh(111) electrodes", "model": "It's a periodic stack at 0 K, which starts as one domain with abrupt, coherent interfaces, though the search may move their outermost anions. One slab of the electrode joins the film's top to the next image's bottom, which shorts the capacitor. The cell's area is 27.1 Å², each plane has 3 of the film's cations, and the electrodes are strained onto it. Unless a change is named, the film starts stoichiometric, in whole bilayers. Polarisation is counted from the flat, layered form's, so it points to the metal-polar face.", "method": "Plane-wave PAW DFT in VASP 6.6.1 at 520 eV, with 6 irreducible k-points, Gaussian smearing of 0.15 eV and no spin. For each face the learned potential PET-MAD proposed structures, from a basin-hopping search of the registry and the outermost atoms' places, at one orientation of the electrode. Where it found several low ones, they were ranked by three DFT steps each, in a film of 6 cation planes whose middle was held as in the bulk. The whole stack's atoms and its third cell vector were then relaxed in r²SCAN+rVV10, with PET-MAD proposing the steps. Every other method is a single point on that structure. A barrier is the distance from the Fermi level to the film's band edge, extrapolated to its outermost cations along the straight line of the electrostatic potential at its middle's atoms, whose slope is the field. In a polar (001) fluorite that line is fitted with a tail from each face, which falls to 31% a plane, so its field is the one that the middle would have without the faces' distortions. r²SCAN+rVV10's edges are those of a crystal that repeats the film's middle, on a Γ-centred mesh and without spin–orbit coupling. Each other method's edges are those, moved by its difference from r²SCAN+rVV10 in the bulk. r²SCAN+rVV10, PBEsol, LDA and RPBE, whose gaps are too small, are each self-consistent in the whole stack. The values with HSE06's edges keep r²SCAN+rVV10's potential and Fermi level in the stack. The polarisation is the Berry phase of the crystal that repeats the middle, and the displacement field adds the electrons' response to the film's field, by PBEsol's optical permittivity. A layer's offset is null where it lacks a fifth or more of the bulk's anions. A contact is a pair within 1.2 times the sum of its covalent radii, and isn't a bond where anions lie between two metals.", "known_errors": "These ideal interfaces miss our marks against measured ones, which are rough, oxidised and full of defects. Our 52 barriers with HSE06's edges are a mean of 0.6 eV (28%) off, counting three that we couldn't calculate as wholly wrong, and their changes between electrodes 0.47 eV (94%), with 71% of signs right. In GaN the Fermi level always came out too near the valence band, by up to 1.2 eV. In our own tests, HSE06 in the whole stack differed from its edges alone by a mean of 0.15 eV, and by up to 0.7 (25%). An electrode twice as thick moved two stacks' barriers by up to 0.07 eV (3%), and Quantum ESPRESSO matched VASP's PBEsol barriers to a mean of 0.01 eV (under 1%). The barriers' changes on switching also miss our mark. Eight are a mean of 0.7 eV (130%) from measured ones, which is worse than guessing no change. SrRuO₃'s screening length on BaTiO₃ is 2.1 and 3.4 times two measured ones. An electrode twice as thick moved two stacks' changes by 0.05 eV (14 and 10%). Faces of nearly the same energy can have very different barriers, and the search can miss a lower one. Between HfO₂, Hf₀.₅Zr₀.₅O₂ and ZrO₂ on one electrode, beyond the usual shift between those films, 30% of the barriers differed by over 0.25 eV (14% of their mean), and the worst by 2.5 eV, which can reverse the change on switching. So such a difference may come from the face that was found, and not from the film or electrode.", "numerical_checks": "The relaxation took 3 DFT points, and left a largest force of 0.029 eV/Å. A single point with spin, repeated with a tighter tolerance as it hadn't settled, kept some moments, but changed the energy by under 0.005 eV a cell, which is too little to tell whether the stack is magnetic. A finer k-mesh moves PBEsol's barriers by up to 0.036 eV (5.1% of its gap), and the voltage across the film from 0.655 to 0.634 V (by 3%).", "doubts": ["Some of these results are doubtful; see the notes after them."], "the_film's_bulk": {"lattice": "stress-free", "atoms_in_its_cell": 4, "that_cell's_r²SCAN+rVV10_edges_A": [3.227, 3.227, 5.199], "angles_deg": [90.0, 90.0, 120.0], "gaps_eV": {"r²SCAN+rVV10": 1.19, "PBEsol": 0.71, "LDA": 0.76, "RPBE": 0.91, "HSE06": 2.55}, "the_polar_phase's_r²SCAN+rVV10_polarisation_across_the_film_uC_per_cm2": 85.2, "its_PBEsol_optical_permittivity": 4.97}, "the_electrodes": {"crystal": "fcc Rh", "face": "Rh(111)", "r²SCAN+rVV10_bulk_a_b_c_A": [3.795, 3.795, 3.795], "principal_strains_to_fit_the_film_percent": [4.1, 4.1], "atomic_planes": 5, "atoms_in_its_first_plane": {"Rh": 4}}, "on_switching": {"about": "The downward state is the upward one inverted. Each polarity has its own lowest interfaces, so these include any change in their bonding or registry, which a real electrode may not follow. The effective screening length is ε₀ times the barrier's change over the displacement field's, and is negative where that bonding outweighs the imperfect screening.", "either_electrode": {"electron_barrier_with_the_polarisation_pointing_away_less_towards_it_eV": {"r²SCAN+rVV10": -0.7, "PBEsol": -0.65, "LDA": -0.65, "RPBE": -0.67, "the_methods_agree_in_sign": "yes", "PBEsol_on_a_finer_k-mesh": -0.63}, "r²SCAN+rVV10_effective_screening_length_A": -0.035}}, "polarised_upwards": {"outcome": "It stays polar, with 102% of the bulk's polarisation across its middle.", "between_the_outermost_cation_planes_A": 18.29, "barriers_at_the_bottom_and_top_eV": {"HSE06's edges on r²SCAN+rVV10's line-up": {"for_electrons": [0.09, 0.79], "for_holes": [2.46, 1.76]}, "r²SCAN+rVV10": {"for_electrons": [-0.36, 0.34], "for_holes": [1.54, 0.84]}, "PBEsol": {"for_electrons": [-0.61, 0.05], "for_holes": [1.31, 0.66]}, "LDA": {"for_electrons": [-0.59, 0.07], "for_holes": [1.34, 0.68]}, "RPBE": {"for_electrons": [-0.47, 0.19], "for_holes": [1.38, 0.72]}, "PBEsol_on_a_finer_k-mesh": {"for_electrons": [-0.57, 0.06], "for_holes": [1.28, 0.64]}}, "upward_field_in_the_film_MV_per_cm": {"r²SCAN+rVV10": 3.8, "PBEsol": 3.6, "LDA": 3.6, "RPBE": 3.6}, "r²SCAN+rVV10_in_the_middle": {"upward_polarisation_of_its_structure_at_no_field_uC_per_cm2": 86.8, "upward_displacement_field_uC_per_cm2": 88.5, "strain_across_the_film_percent": 0.2}, "r²SCAN+rVV10_cation_planes_from_the_bottom": {"height_A": [0.0, 2.6, 5.21, 7.81, 10.42, 13.02, 15.62, 18.29], "cations'_offset_above_their_layer's_anions_A": [0.61, 0.64, 0.64, 0.64, 0.64, 0.64, 0.64, 0.71], "that_offset_in_the_bulk_A": [0.63, 0.63, 0.63, 0.63, 0.63, 0.63, 0.63, 0.63], "states_at_the_Fermi_level_per_eV_and_cation": [0.036, 0.003, 0.00065, 0.00026, 0.00035, 0.0019, 0.014, 0.066], "cations'_mean_Bader_charge_e": [1.26, 1.27, 1.27, 1.27, 1.27, 1.27, 1.26, 1.07]}, "r²SCAN+rVV10_interfaces": {"bottom": {"outermost_cations_to_the_electrode's_first_plane_A": 2.68, "that_plane's_buckling_A": 0.13, "outermost_non-metals'_heights_beyond_those_cations_A": {"O": [0.61, 0.62, 0.62]}, "contacts_from_the_film_to_the_electrode": [{"pair": "O–Rh", "per_nm2": 11.1, "shortest_and_mean_A": [2.15, 2.16]}, {"pair": "Zn–Rh", "per_nm2": 22.2, "shortest_and_mean_A": [2.67, 3.06]}], "Bader_charge_of_the_electrode's_nearer_half_e_per_nm2": 2.5, "outermost_non-metals'_mean_Bader_charges_e": {"O": -1.17}, "search": "PET-MAD relaxed 192 structures, and DFT tried 3. In J/m² over the chosen one they had 0.00, 0.00, 0.00 in r²SCAN+rVV10, roughly, and -0.02, 0.00, 0.03 on PET-MAD."}, "top": {"outermost_cations_to_the_electrode's_first_plane_A": 2.32, "that_plane's_buckling_A": 0.07, "outermost_non-metals'_heights_beyond_those_cations_A": {"O": [-0.71, -0.71, -0.7]}, "contacts_from_the_film_to_the_electrode": [{"pair": "Zn–Rh", "per_nm2": 25.9, "shortest_and_mean_A": [2.54, 2.71]}], "Bader_charge_of_the_electrode's_nearer_half_e_per_nm2": -1.55, "outermost_non-metals'_mean_Bader_charges_e": {"O": -1.24}, "search": "Of 192 structures relaxed on PET-MAD, no other was distinct and low enough to try in DFT."}}, "r²SCAN+rVV10_structure": {"formula": "O24Zn24Rh20", "cell_A": [[0.0, 5.59, 0.0], [-4.841, 2.795, 0.0], [0.015, 0.927, 31.749]], "atoms_x_y_z_A": "Rh -1.57 5.52 -4.76; Rh -4.09 4.19 -4.76; Rh -3.96 7.02 -4.75; Rh -1.60 2.80 -4.74; Rh -3.21 5.56 -2.77; Rh -0.92 1.33 -2.65; Rh -3.22 2.92 -2.65; Rh -0.66 4.13 -2.64; O -1.57 0.99 -0.62; O -3.22 3.69 -0.62; O -0.06 3.78 -0.61; Zn -3.23 5.62 -0.10; Zn 0.00 0.03 0.04; Zn -1.62 2.82 0.06; O -3.24 5.60 1.88; O -0.01 0.02 2.00; O -1.62 2.81 2.02; Zn -1.64 6.52 2.60; Zn -4.83 6.53 2.60; Zn -3.24 3.77 2.61; O -1.64 6.52 4.57; O -3.24 3.75 4.57; O 0.00 3.73 4.57; Zn -1.63 2.80 5.19; Zn -0.02 5.60 5.20; Zn -3.24 5.60 5.24; O -1.62 2.81 7.16; O -0.01 0.01 7.17; O -3.24 5.60 7.19; Zn -1.62 0.95 7.81; Zn -3.24 3.73 7.82; Zn -0.02 3.74 7.82; O -1.62 0.94 9.77; O -3.23 3.73 9.78; O -0.01 3.74 9.78; Zn -3.23 5.60 10.41; Zn -0.01 0.01 10.42; Zn -1.62 2.80 10.42; O -0.01 5.60 12.38; O -1.62 2.79 12.38; O -3.23 5.60 12.38; Zn -3.23 3.73 13.01; Zn -0.01 3.73 13.01; Zn -1.62 6.52 13.05; O -3.24 3.73 14.97; O -0.01 3.73 14.97; O -1.63 6.52 15.02; Zn -4.83 8.38 15.62; Zn -1.62 2.82 15.62; Zn -3.26 5.58 15.63; O -4.82 8.37 17.58; O -1.62 2.83 17.58; O -3.27 5.57 17.59; Zn -1.63 6.52 18.12; Zn -3.23 3.72 18.38; Zn -0.01 3.73 18.38; Rh -1.57 3.71 20.59; Rh -3.99 5.11 20.59; Rh -4.00 7.89 20.59; Rh -1.58 0.93 20.66; Rh -0.77 5.09 22.71; Rh -3.19 3.71 22.71; Rh -0.75 2.33 22.71; Rh -3.20 6.52 22.72; Rh -4.81 3.70 24.84; Rh -2.38 2.32 24.84; Rh -2.40 5.12 24.84; Rh -4.81 6.51 24.85"}}, "notes_on_the_results": {"doubts": ["In this stack, in r²SCAN+rVV10 a band edge at a face is within 0.3 eV of the Fermi level or past it, so carriers may spill into the film and screen it more than they would with the true gap."]}, "run_times": ["r²SCAN+rVV10 relaxation of the film's bulk crystal in VASP (4 atoms): 208 s on 32 vCPUs (AMD EPYC).", "r²SCAN+rVV10, PBEsol, LDA, RPBE, TASK band edges of the film's bulk crystal in VASP (4 atoms): 60 s on 32 vCPUs (AMD EPYC).", "HSE06 band edges of the film's bulk crystal in VASP (4 atoms): 144 s on 32 vCPUs (AMD EPYC).", "r²SCAN+rVV10 Berry phases and PBEsol optical permittivity of the film's bulk crystal in VASP (4 atoms): 251 s on 32 vCPUs (AMD EPYC).", "r²SCAN+rVV10 relaxation of an electrode's bulk crystal in VASP (4 atoms): 387 s on 16 vCPUs (AMD EPYC).", "search for an interface's structure with the learned potential PET-MAD, 2 runs (44 atoms): 176 to 208 s each on 32 vCPUs (Intel Xeon).", "first relaxation of a capacitor with the learned potential PET-MAD, 4 runs (56 to 68 atoms): 10 to 16 s each on 8 vCPUs (AMD EPYC, Intel Xeon).", "r²SCAN+rVV10 relaxation of a capacitor in VASP, with steps from PET-MAD, 4 runs (56 to 68 atoms): 1,472 to 2,041 s each on 32 vCPUs (AMD EPYC, Intel Xeon).", "r²SCAN+rVV10 single point of a capacitor in VASP, with Bader charges by critic2 (68 atoms): 1,227 s on 32 vCPUs (Intel Xeon).", "PBEsol, LDA, RPBE single points of a capacitor in VASP (68 atoms): 686 s on 32 vCPUs (AMD EPYC).", "PBEsol single point of a capacitor in VASP (68 atoms): 888 s on 32 vCPUs (AMD EPYC).", "r²SCAN+rVV10 single point of a capacitor with spin in VASP (68 atoms): 1,788 s on 32 vCPUs (AMD EPYC).", "tighter r²SCAN+rVV10 single point of a capacitor with spin in VASP (68 atoms): 3,676 s on 32 vCPUs (AMD EPYC).", "r²SCAN+rVV10 band edges and Berry phase of a crystal that repeats the film's middle in VASP (4 atoms): 28 s on 32 vCPUs (AMD EPYC)."]}